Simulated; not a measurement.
{"formula": "AuSn", "space_group": "P2_1/m", "property": "Mössbauer parameters", "of": {"nucleus": "119Sn"}, "method": {"name": "r²SCAN", "program": "dft", "known_error": "In our tests its isomer shifts missed 27 measured ones by 0.12 mm/s on average, and its splittings were typically a quarter off, and too large for tin(II)."}, "notes": ["The parameters are for atoms at rest. Velocities are for the γ ray of 23.87 keV. The splitting has the sign of eQVzz, for the excited level's tabulated quadrupole moment Q of −132 mb (Stone, IAEA, INDC(NDS)-0833, 2021).", "The isomer shift is against CaSnO₃ or SnO₂, from the density at the nucleus by a straight line that is fitted to the measured shifts of 27 sites. How well it ranks similar crystals hasn't been tested.", "Spin–orbit coupling is left out, which can move the gradients at and beside Au and Sn. In our tests it moved some heavy elements' by next to nothing, and Bi's in Bi₂Se₃ by over half."], "structure": {"cell": {"a": 4.292, "b": 3.77, "c": 5.617, "beta": 103.13}, "sites": [["Au", "2e", 0.1748, 0.25, 0.2002], ["Sn", "2e", 0.3073, 0.25, 0.7134]], "relaxed_in": "r²SCAN", "starting_structure": "a calculated one from the Alexandria database"}, "values": {"sites": {"Sn": {"isomer_shift_mm_per_s": 2.48, "quadrupole_splitting_mm_per_s": 0.45, "Vzz_1e21_V_per_m2": -5.15, "asymmetry": 0.61, "Vzz_axis": "at 36° to its shortest bond (to Au)"}}}, "ground_state": {"method": "r²SCAN", "program": "dft", "energy_above_hull_meV_per_atom": 34, "magnetic_order": "none"}, "notes_on_the_results": {"notes": ["By Löwdin's projections, Sn's valence shell holds 1.72 s and 2.57 p electrons, of which the p orbital along the axis of Vzz holds 0.92 electrons, and the two across it 0.83 each on average. These counts move charge from anions to cations, so they compare only between sites with like neighbours, and to about 0.03 electron. In our tests an imbalance of under 0.2 electron followed the gradient poorly. In a few test crystals an s electron was worth about +3.6 mm/s of shift, and a p electron −0.4.", "The remaining notes are on the crystal's structure and ground state.", "The crystal lies 34 meV per atom above another structure of this formula, a measured one (COD 1510301) in space group P6_3/mmc."]}, "run_times": {"this_property": ["r²SCAN single point with electric field gradients, 2 runs (4 atoms): 17 s (4,480 k-points) and 31 s (11,220 k-points) on 16 vCPUs (AMD EPYC).", "r²SCAN single point (4 atoms, 2,304 k-points): 14 s on 16 vCPUs (AMD EPYC).", "Together these used 17 vCPU-minutes."]}}